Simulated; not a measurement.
{"material": "amorphous SiO₂/largely crystalline HfO₂ with an oxide layer of 75% Be and 25% Ga", "family": "dipole layers between amorphous silica and largely crystalline hafnia", "design": {"dopant": "Ga", "codopant": "Be", "share": 75}, "added_cations_1e14_per_cm2": {"Be": 5.44, "Ga": 1.81}, "method": "Learned potentials made this structure. NEP89 quenched the two films, and PET-MAD relaxed them, and then, with every mass set to 25 u, melted the middle of the stack at 5000 K, held it at 3200 K for 4.5 ps, cooled it to 1400 K in 9 ps and then to 100 K, and relaxed it. r²SCAN at 500 eV (PAW, Γ point, dipole correction) then relaxed it for up to 12 steps, towards 0.12 eV/Å. Atoms tagged 0 stayed where the potentials put them, and those tagged 2 moved as one body. The undoped stacks' and crystalline oxides' values were calculated beforehand in the DFT code, with the same PAW files. A threshold shift is the vacuum step of a blank, which is the same stack with a layer of HfO₂, less this stack's.", "check_against_measurements": "This method missed its check: for six elements, differences between mean shifts were 0.32 V off, where 0.25 was allowed and predicting no change gives 0.44. That supports a large change's direction, and not its size. The other quantities are unchecked. No measured shift was compared for Be. No measured shift was compared for Ga.", "limits": "There is no silicon channel, gate metal or fixed charge, and the layer was put at the interface by hand. The potentials have no explicit long-range electrostatics. PET-MAD's energies favour large dipoles more than r²SCAN's do, so it probably exaggerates differences between layers. The slab's free faces can set its gap. The melt's height is fixed by an assumed volume for each oxide, which the added thickness mostly repeats.", "note": "This is one small glass. Its step scatters from glass to glass by 0.6 to 1.2 V, depending on the layer, so only the mean of many is a prediction. A state's shares are as the DFT code divides it among the atoms, and another division would give other shares.", "zero_of_the_shifts": "The blank only adds HfO₂ to HfO₂, which should shift nothing, yet its vacuum step lies 0.26 ± 0.05 V from that of the stack with no layer, for an unknown cause. So the zero of these shifts is unsure by about that much, and those from the blank were mostly more negative than the measured ones.", "threshold_shift_of_all_cells_V": {"mean": 0.144, "standard_error": 0.078, "cells": 127, "mean_from_the_stack_with_no_layer": 0.412}, "r2SCAN": {"vacuum_step_hafnia_less_silica_eV": -1.791, "slab_gap_eV": 3.94, "highest_filled_state_shares": {"O": 0.92, "Si": 0.0, "Hf": 0.04, "Be": 0.02, "Ga": 0.0}, "lowest_empty_state_shares": {"O": 0.39, "Si": 0.0, "Hf": 0.61, "Be": 0.0, "Ga": 0.0}, "threshold_shift_V": -0.153, "largest_force_left_eV_per_angstrom": 0.103, "dopants": {"Be": {"effective_coordination_number": 3.25, "oxygen_bond_angstrom": 1.597, "share_of_its_oxygens_on_Si": 0.12, "share_of_its_oxygens_on_Hf": 0.81}, "Ga": {"effective_coordination_number": 3.92, "oxygen_bond_angstrom": 1.85, "share_of_its_oxygens_on_Si": 0.38, "share_of_its_oxygens_on_Hf": 0.62}}, "Si_O_Si_bridges": 43, "oxygens_on_one_Si": 10, "O_O_bonds": 0}, "structure_from_the_learned_potentials": {"cell_angstrom": [10.5, 10.5, 28.0], "elements": "O O O O O Si Si O Si Si Si Si O O O O O O Si O O O Si O Si Si O Si Si O O O O O O Si O O O O Si O O O O Si Si Si O O O Si Si Si O O O O O O O Si O O O Si O O Si Si O O Hf Hf O Hf Hf O Hf O O O O O Hf O O O O Hf O O Hf Hf Hf Hf Hf O Hf O O Hf Hf O O O O O O O O Hf O O Hf O Hf O O O O O Hf O O Hf O O O O O Hf O O O O Hf O Hf O O O Hf O Be O O Ga O O O Be Be O O O Be O Ga Be Be", "tags": "11100010101011010011110001001100010111001110101101010011110111000111000021212112221112111112212111112221211122222222222121111112212221112112122211111111111111111", "positions_angstrom": [[7.508, 0.438, 10.196], [1.239, 7.857, 9.784], [0.034, 8.984, 13.056], [3.056, 2.138, 5.376], [9.836, 2.84, 7.669], [6.588, 8.017, 8.626], [9.426, 6.085, 12.4], [6.633, 6.939, 7.422], [2.778, 8.234, 9.446], [5.746, 5.693, 6.934], [6.125, 3.585, 11.324], [9.728, 3.36, 6.114], [9.624, 9.562, 10.51], [3.536, 1.724, 13.634], [7.892, 8.933, 8.471], [2.468, 2.534, 11.332], [4.562, 0.267, 6.543], [6.863, 2.815, 7.609], [6.728, 6.692, 11.529], [8.45, 2.743, 14.336], [4.874, 3.481, 12.317], [6.555, 7.414, 10.096], [1.737, 2.535, 6.21], [1.404, 1.349, 7.286], [3.181, 6.99, 6.789], [0.75, 6.315, 10.045], [0.522, 5.616, 8.618], [4.098, 9.515, 7.41], [10.121, 10.065, 11.987], [4.036, 9.118, 13.512], [2.936, 9.624, 8.562], [5.341, 8.984, 8.299], [10.031, 4.957, 6.24], [0.893, 0.536, 11.862], [1.696, 6.51, 6.388], [0.906, 2.057, 11.291], [3.569, 8.303, 10.883], [2.964, 6.896, 13.188], [3.284, 7.019, 8.424], [5.412, 4.876, 8.295], [3.358, 2.964, 12.618], [0.5, 1.873, 9.736], [6.622, 5.1, 11.219], [1.871, 3.975, 6.978], [2.222, 5.288, 15.564], [6.883, 3.196, 6.014], [1.912, 5.681, 12.675], [2.071, 0.068, 17.464], [3.531, 8.483, 6.287], [2.568, 4.286, 13.185], [0.426, 2.668, 5.254], [4.022, 7.935, 12.399], [5.512, 3.273, 8.409], [0.095, 1.511, 8.241], [9.854, 6.156, 10.818], [8.101, 7.096, 12.296], [1.905, 5.679, 11.036], [0.428, 6.155, 13.152], [6.562, 4.777, 5.885], [6.352, 0.558, 12.844], [8.79, 0.473, 12.549], [8.639, 10.076, 9.32], [9.449, 0.382, 8.144], [4.343, 6.039, 6.209], [8.344, 2.953, 5.406], [7.454, 0.982, 11.72], [5.587, 2.904, 9.954], [5.453, 7.194, 12.394], [0.892, 5.282, 7.08], [4.426, 1.811, 6.167], [4.299, 2.592, 7.59], [5.72, 2.302, 5.319], [7.376, 1.821, 22.316], [0.241, 2.949, 18.514], [2.124, 0.678, 22.735], [9.202, 0.182, 17.567], [3.876, 1.828, 22.316], [4.73, 5.765, 15.366], [0.117, 8.971, 15.085], [2.121, 5.932, 22.743], [0.373, 3.081, 20.737], [9.124, 8.371, 22.685], [5.639, 4.17, 19.009], [3.516, 6.292, 17.487], [4.039, 2.855, 18.535], [5.628, 0.678, 22.739], [7.414, 2.63, 11.728], [9.077, 6.887, 18.66], [1.912, 10.072, 15.958], [7.412, 2.87, 18.487], [10.409, 9.044, 17.204], [0.371, 5.607, 20.929], [3.871, 7.082, 22.313], [3.308, 7.223, 15.534], [9.124, 9.739, 21.207], [5.694, 5.488, 17.214], [7.378, 8.028, 18.568], [5.68, 6.845, 18.814], [7.736, 0.96, 14.817], [9.068, 9.42, 19.184], [9.121, 5.93, 22.746], [0.373, 1.824, 22.316], [5.625, 9.742, 21.21], [2.186, 4.015, 18.902], [5.623, 5.934, 22.743], [2.19, 9.424, 18.731], [0.829, 1.027, 17.976], [10.204, 3.149, 16.688], [7.376, 0.356, 20.918], [5.623, 3.12, 22.69], [9.124, 3.116, 22.699], [2.123, 9.745, 21.207], [2.12, 8.373, 22.679], [0.373, 8.333, 20.726], [7.374, 7.078, 22.315], [0.373, 0.36, 20.921], [9.123, 4.488, 21.224], [7.383, 3.079, 20.737], [5.62, 8.374, 22.685], [7.229, 4.11, 16.873], [3.874, 8.334, 20.727], [8.778, 4.807, 13.074], [0.375, 7.849, 18.712], [2.152, 6.928, 19.342], [1.33, 7.445, 15.666], [5.47, 10.472, 17.305], [0.696, 5.899, 17.724], [7.378, 8.328, 20.729], [3.872, 5.606, 20.93], [3.466, 0.976, 17.687], [3.877, 0.36, 20.923], [5.624, 4.494, 21.221], [2.125, 3.119, 22.691], [5.746, 1.648, 18.512], [9.176, 4.31, 18.943], [7.349, 9.606, 17.282], [0.372, 7.08, 22.313], [7.693, 1.556, 16.75], [3.896, 7.905, 18.711], [9.122, 0.673, 22.737], [9.412, 0.162, 15.436], [7.375, 5.606, 20.929], [2.121, 4.492, 21.22], [3.875, 3.081, 20.734], [2.167, 5.678, 18.337], [9.416, 5.603, 16.158], [5.712, 0.425, 15.313], [4.669, 0.33, 13.773], [7.147, 6.852, 16.788], [10.376, 2.945, 12.117], [5.494, 9.404, 19.076], [9.585, 5.573, 17.91], [9.141, 3.352, 12.929], [9.007, 7.927, 15.082], [4.267, 8.707, 16.8], [9.065, 1.734, 18.917], [0.871, 5.938, 16.091], [4.238, 3.759, 16.818], [8.801, 3.891, 15.773], [3.578, 4.65, 15.735], [8.44, 6.839, 15.895]]}, "structure_after_r2SCAN": {"cell_angstrom": [10.5, 10.5, 28.0], "elements": "O O O O O Si Si O Si Si Si Si O O O O O O Si O O O Si O Si Si O Si Si O O O O O O Si O O O O Si O O O O Si Si Si O O O Si Si Si O O O O O O O Si O O O Si O O Si Si O O Hf Hf O Hf Hf O Hf O O O O O Hf O O O O Hf O O Hf Hf Hf Hf Hf O Hf O O Hf Hf O O O O O O O O Hf O O Hf O Hf O O O O O Hf O O Hf O O O O O Hf O O O O Hf O Hf O O O Hf O Be O O Ga O O O Be Be O O O Be O Ga Be Be", "tags": "11100010101011010011110001001100010111001110101101010011110111000111000021212112221112111112212111112221211122222222222121111112212221112112122211111111111111111", "positions_angstrom": [[7.492, 0.449, 10.132], [1.201, 7.865, 9.763], [-0.05, 8.86, 12.962], [3.056, 2.138, 5.376], [9.836, 2.84, 7.669], [6.588, 8.017, 8.626], [9.359, 6.032, 12.382], [6.633, 6.939, 7.422], [2.743, 8.228, 9.419], [5.746, 5.693, 6.934], [6.119, 3.554, 11.302], [9.728, 3.36, 6.114], [9.606, 9.544, 10.47], [3.492, 1.722, 13.635], [7.892, 8.933, 8.471], [2.453, 2.45, 11.302], [4.562, 0.267, 6.543], [6.863, 2.815, 7.609], [6.668, 6.655, 11.51], [8.34, 2.578, 14.205], [4.875, 3.411, 12.297], [6.528, 7.42, 10.098], [1.737, 2.535, 6.21], [1.404, 1.349, 7.286], [3.181, 6.99, 6.789], [0.702, 6.329, 10.035], [0.522, 5.616, 8.618], [4.098, 9.515, 7.41], [10.074, 10.01, 11.956], [3.957, 9.124, 13.368], [2.936, 9.624, 8.562], [5.341, 8.984, 8.299], [10.031, 4.957, 6.24], [0.845, 0.486, 11.89], [1.696, 6.51, 6.388], [0.881, 1.999, 11.296], [3.542, 8.25, 10.838], [2.887, 6.855, 13.156], [3.284, 7.019, 8.424], [5.412, 4.876, 8.295], [3.345, 2.92, 12.569], [0.487, 1.828, 9.742], [6.58, 5.071, 11.167], [1.871, 3.975, 6.978], [2.042, 5.032, 15.444], [6.883, 3.196, 6.014], [1.853, 5.624, 12.617], [1.894, -0.195, 17.335], [3.531, 8.483, 6.287], [2.56, 4.251, 13.09], [0.426, 2.668, 5.254], [3.962, 7.887, 12.353], [5.512, 3.273, 8.409], [0.095, 1.511, 8.241], [9.804, 6.156, 10.804], [8.034, 7.038, 12.286], [1.865, 5.664, 10.989], [0.374, 6.069, 13.118], [6.562, 4.777, 5.885], [6.266, 0.531, 12.722], [8.717, 0.387, 12.504], [8.633, 10.08, 9.295], [9.449, 0.382, 8.144], [4.343, 6.039, 6.209], [8.344, 2.953, 5.406], [7.416, 0.96, 11.658], [5.579, 2.864, 9.942], [5.378, 7.118, 12.375], [0.892, 5.282, 7.08], [4.426, 1.811, 6.167], [4.299, 2.592, 7.59], [5.72, 2.302, 5.319], [7.198, 1.517, 22.164], [0.083, 2.688, 18.373], [1.945, 0.374, 22.583], [9.03, -0.075, 17.443], [3.697, 1.524, 22.163], [4.559, 5.493, 15.24], [-0.01, 8.726, 14.982], [1.942, 5.628, 22.591], [0.194, 2.777, 20.585], [8.945, 8.067, 22.532], [5.464, 3.883, 18.855], [3.359, 5.983, 17.382], [3.88, 2.572, 18.378], [5.45, 0.374, 22.586], [7.429, 2.612, 11.686], [8.904, 6.619, 18.509], [1.736, 9.838, 15.821], [7.256, 2.596, 18.34], [10.245, 8.798, 17.088], [0.192, 5.303, 20.776], [3.692, 6.778, 22.161], [3.14, 6.943, 15.458], [8.945, 9.435, 21.054], [5.535, 5.215, 17.067], [7.207, 7.763, 18.406], [5.52, 6.564, 18.669], [7.641, 0.781, 14.691], [8.871, 9.142, 19.038], [8.942, 5.626, 22.594], [0.194, 1.52, 22.164], [5.446, 9.438, 21.058], [2.028, 3.743, 18.775], [5.444, 5.63, 22.59], [2.019, 9.144, 18.581], [0.666, 0.766, 17.859], [10.067, 2.899, 16.55], [7.197, 0.052, 20.766], [5.444, 2.816, 22.538], [8.946, 2.812, 22.546], [1.944, 9.441, 21.055], [1.942, 8.069, 22.527], [0.194, 8.029, 20.574], [7.195, 6.774, 22.163], [0.194, 0.056, 20.768], [8.944, 4.184, 21.071], [7.204, 2.775, 20.585], [5.441, 8.07, 22.533], [7.071, 3.861, 16.734], [3.696, 8.03, 20.575], [8.718, 4.731, 13.026], [0.214, 7.558, 18.558], [1.985, 6.648, 19.216], [1.174, 7.195, 15.646], [5.282, 10.188, 17.156], [0.526, 5.592, 17.621], [7.2, 8.024, 20.576], [3.694, 5.302, 20.778], [3.297, 0.692, 17.558], [3.698, 0.056, 20.77], [5.445, 4.19, 21.068], [1.947, 2.815, 22.538], [5.592, 1.37, 18.316], [8.997, 4.038, 18.797], [7.172, 9.367, 17.137], [0.193, 6.776, 22.16], [7.615, 1.357, 16.613], [3.731, 7.608, 18.577], [8.944, 0.369, 22.584], [9.261, -0.104, 15.312], [7.197, 5.302, 20.777], [1.942, 4.188, 21.067], [3.697, 2.777, 20.581], [1.999, 5.386, 18.224], [9.261, 5.366, 16.05], [5.626, 0.247, 15.203], [4.594, 0.299, 13.665], [6.976, 6.605, 16.627], [10.339, 2.899, 12.088], [5.322, 9.118, 18.926], [9.408, 5.301, 17.779], [9.033, 3.263, 12.821], [8.898, 7.648, 14.937], [4.089, 8.429, 16.66], [8.909, 1.47, 18.796], [0.708, 5.675, 15.996], [4.054, 3.468, 16.663], [8.665, 3.67, 15.659], [3.402, 4.38, 15.596], [8.285, 6.586, 15.755]]}, "run_times": ["melt and quench of 2 cells with the learned potential PET-MAD, 64 runs (161 atoms): 1,880 to 5,848 s each on 4 vCPUs (AMD EPYC, Intel Xeon).", "r²SCAN relaxation, 127 runs (161 atoms): 128 to 845 s each on 16 vCPUs (AMD EPYC, Intel Xeon).", "HSE06 single point, 4 runs (161 atoms): 317 to 617 s each on 16 vCPUs (AMD EPYC)."]}